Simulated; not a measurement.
{"material": "amorphous SiO₂/largely crystalline HfO₂ with an oxide layer of 50% La and 50% Pa", "family": "dipole layers between amorphous silica and largely crystalline hafnia", "design": {"dopant": "La", "codopant": "Pa", "share": 50}, "added_cations_1e14_per_cm2": {"La": 3.63, "Pa": 3.63}, "method": "Learned potentials made this structure. NEP89 quenched the two films, and PET-MAD relaxed them, and then, with every mass set to 25 u, melted the middle of the stack at 5000 K, held it at 3200 K for 4.5 ps, cooled it to 1400 K in 9 ps and then to 100 K, and relaxed it. r²SCAN at 500 eV (PAW, Γ point, dipole correction) then relaxed it for up to 12 steps, towards 0.12 eV/Å. Atoms tagged 0 stayed where the potentials put them, and those tagged 2 moved as one body. The undoped stacks' and crystalline oxides' values were calculated beforehand in the DFT code, with the same PAW files. A threshold shift is the vacuum step of a blank, which is the same stack with a layer of HfO₂, less this stack's.", "check_against_measurements": "This method missed its check: for six elements, differences between mean shifts were 0.32 V off, where 0.25 was allowed and predicting no change gives 0.44. That supports a large change's direction, and not its size. The other quantities are unchecked. No measured shift was compared for Pa.", "limits": "There is no silicon channel, gate metal or fixed charge, and the layer was put at the interface by hand. The potentials have no explicit long-range electrostatics. PET-MAD's energies favour large dipoles more than r²SCAN's do, so it probably exaggerates differences between layers. The slab's free faces can set its gap. The melt's height is fixed by an assumed volume for each oxide, which the added thickness mostly repeats.", "note": "This is one small glass. Its step scatters from glass to glass by 0.6 to 1.2 V, depending on the layer, so only the mean of many is a prediction. A state's shares are as the DFT code divides it among the atoms, and another division would give other shares.", "zero_of_the_shifts": "The blank only adds HfO₂ to HfO₂, which should shift nothing, yet its vacuum step lies 0.26 ± 0.05 V from that of the stack with no layer, for an unknown cause. So the zero of these shifts is unsure by about that much, and those from the blank were mostly more negative than the measured ones.", "threshold_shift_of_all_cells_V": {"mean": -0.387, "standard_error": 0.07, "cells": 128, "mean_from_the_stack_with_no_layer": -0.122}, "r2SCAN": {"vacuum_step_hafnia_less_silica_eV": 0.149, "slab_gap_eV": 2.772, "highest_filled_state_shares": {"Si": 0.01, "O": 0.95, "Hf": 0.04, "Pa": 0.01, "La": 0.01}, "lowest_empty_state_shares": {"Si": 0.0, "O": 0.11, "Hf": 0.01, "Pa": 0.88, "La": 0.0}, "threshold_shift_V": -2.291, "largest_force_left_eV_per_angstrom": 0.096, "dopants": {"La": {"effective_coordination_number": 6.51, "oxygen_bond_angstrom": 2.483, "share_of_its_oxygens_on_Si": 0.61, "share_of_its_oxygens_on_Hf": 0.35}, "Pa": {"effective_coordination_number": 5.14, "oxygen_bond_angstrom": 2.164, "share_of_its_oxygens_on_Si": 0.48, "share_of_its_oxygens_on_Hf": 0.43}}, "Si_O_Si_bridges": 39, "oxygens_on_one_Si": 19, "O_O_bonds": 0}, "structure_from_the_learned_potentials": {"cell_angstrom": [10.5, 10.5, 30.0], "elements": "Si Si O O O Si O Si Si O O Si O O Si O O O O O O Si O O Si Si Si Si O O O Si O O O O Si O Si O O O O O Si O O O Si O O Si O Si O O Si O O O Si O Si O O O O O Si O Si O Hf O Hf O O O O O O O O O Hf Hf Hf Hf O O O O O O O Hf Hf Hf O O O O O Hf Hf O O O O Hf O Hf O O O Hf O Hf Hf O Hf O O Hf O O O O Hf Hf Hf O Hf O O O O O Hf O Hf O O O O Pa O O O O O Pa O O Pa La La O O La O La O Pa O O O O", "tags": "110100111011100001001011010000100110001000000011011111000101111100111011111111111121212121222112112221222221222212122122121212212121112121111222111111111111111111111111", "positions_angstrom": [[6.923, 4.172, 15.63], [5.595, 7.455, 9.651], [6.332, 1.3, 5.375], [7.766, 2.889, 14.862], [5.314, 8.679, 8.583], [4.929, 1.329, 6.229], [2.119, 4.494, 14.057], [8.626, 3.038, 10.431], [1.739, 4.458, 15.67], [9.841, 3.925, 7.102], [7.791, 3.036, 11.815], [8.555, 10.422, 10.268], [1.77, 3.18, 11.769], [1.359, 10.039, 5.622], [8.41, 9.022, 7.569], [3.289, 8.158, 5.802], [5.456, 6.79, 6.598], [9.974, 3.874, 11.066], [3.045, 9.826, 7.815], [9.927, 9.384, 7.14], [4.361, 6.466, 10.176], [8.284, 3.799, 7.564], [3.481, 2.281, 13.83], [3.341, 8.059, 13.738], [10.483, 0.13, 6.267], [10.266, 10.109, 12.792], [7.74, 1.018, 6.15], [6.879, 6.454, 7.293], [4.402, 2.863, 6.309], [0.426, 1.409, 7.137], [9.77, 9.972, 11.218], [3.821, 6.833, 6.581], [3.861, 0.31, 5.539], [3.393, 10.253, 14.946], [8.023, 5.228, 16.151], [8.003, 7.577, 6.964], [0.567, 2.962, 7.528], [3.082, 6.84, 8.06], [2.888, 3.496, 12.983], [7.867, 2.301, 7.136], [8.279, 9.181, 9.161], [9.19, 0.723, 5.396], [6.716, 6.516, 8.912], [3.444, 5.372, 5.955], [4.472, 10.071, 8.588], [1.948, 3.514, 6.954], [6.035, 3.48, 16.823], [4.529, 10.397, 10.197], [2.856, 9.693, 6.185], [9.439, 9.089, 13.676], [8.85, 1.5, 9.857], [3.264, 5.705, 9.224], [5.903, 8.22, 11.061], [0.125, 2.217, 16.985], [8.104, 3.951, 9.156], [0.556, 2.949, 9.147], [3.469, 4.04, 6.904], [2.715, 3.781, 16.776], [7.447, 10.14, 6.931], [0.62, 5.042, 18.74], [0.981, 9.798, 16.544], [1.417, 9.926, 12.893], [1.02, 3.806, 10.462], [9.528, 5.063, 13.758], [3.98, 4.497, 8.409], [5.157, 0.792, 7.763], [1.922, 5.118, 9.973], [7.095, 0.078, 10.95], [2.375, 9.316, 14.074], [7.414, 4.981, 6.868], [5.688, 9.858, 11.264], [5.371, 10.302, 12.754], [7.355, 6.649, 20.414], [0.697, 7.753, 19.13], [7.446, 1.381, 20.447], [9.118, 5.481, 20.224], [0.277, 10.22, 19.534], [5.815, 0.36, 17.66], [7.276, 8.193, 19.006], [10.017, 9.369, 17.008], [2.135, 9.107, 17.475], [1.017, 2.303, 18.492], [2.26, 9.566, 24.616], [7.127, 5.389, 18.725], [2.257, 2.882, 23.091], [2.315, 3.985, 19.042], [5.757, 8.131, 23.096], [9.326, 8.763, 18.873], [4.008, 6.727, 22.61], [5.683, 5.329, 20.706], [9.259, 9.562, 24.621], [7.507, 9.249, 22.804], [2.257, 1.506, 24.563], [9.19, 7.941, 20.88], [7.149, 2.546, 18.894], [4.01, 0.216, 24.188], [2.117, 9.241, 19.617], [9.041, 5.094, 18.094], [2.258, 6.756, 24.566], [0.508, 9.249, 22.8], [0.511, 6.728, 22.609], [8.253, 0.17, 18.965], [0.508, 3.999, 22.798], [5.758, 2.882, 23.091], [7.509, 0.215, 24.189], [2.256, 4.314, 24.617], [7.506, 6.729, 22.61], [3.963, 5.272, 18.704], [4.007, 1.478, 22.607], [7.508, 5.466, 24.189], [0.51, 1.477, 22.605], [9.258, 2.882, 23.09], [2.267, 5.337, 20.651], [5.759, 4.31, 24.62], [5.801, 0.112, 20.45], [4.008, 5.466, 24.191], [7.509, 1.478, 22.606], [5.481, 9.194, 18.966], [0.509, 5.465, 24.188], [9.258, 6.752, 24.563], [0.619, 1.463, 20.439], [4.008, 4.0, 22.803], [2.326, 7.868, 21.07], [9.258, 8.132, 23.095], [3.715, 10.431, 18.981], [4.011, 9.252, 22.799], [9.258, 1.502, 24.559], [0.498, 3.329, 15.694], [2.259, 8.132, 23.093], [4.037, 1.293, 20.47], [0.509, 0.216, 24.187], [4.966, 8.474, 16.854], [3.991, 6.474, 20.531], [9.294, 2.236, 20.917], [5.757, 9.56, 24.625], [5.629, 7.9, 20.912], [9.259, 4.312, 24.618], [5.72, 2.664, 20.936], [5.705, 3.982, 19.096], [3.821, 7.861, 19.027], [0.46, 6.345, 20.468], [5.759, 1.5, 24.558], [7.509, 4.0, 22.801], [5.755, 6.751, 24.566], [2.277, 0.254, 20.974], [5.625, 9.481, 14.944], [4.045, 2.636, 18.879], [5.741, 1.146, 15.17], [9.969, 1.226, 13.155], [9.367, 3.137, 17.628], [1.435, 5.975, 16.119], [7.588, 1.197, 17.002], [9.2, 7.043, 17.647], [1.31, 0.909, 16.507], [3.188, 7.189, 16.812], [5.779, 2.404, 13.166], [4.825, 6.261, 13.319], [9.489, 1.277, 16.168], [6.037, 4.555, 14.32], [3.79, 1.629, 16.556], [2.247, 2.751, 20.808], [8.86, 7.659, 15.367], [4.218, 6.104, 15.623], [9.582, 3.215, 13.613], [7.526, 9.701, 15.904], [6.466, 7.72, 14.285], [4.153, 4.213, 12.276], [1.257, 8.867, 15.206]]}, "structure_after_r2SCAN": {"cell_angstrom": [10.5, 10.5, 30.0], "elements": "Si Si O O O Si O Si Si O O Si O O Si O O O O O O Si O O Si Si Si Si O O O Si O O O O Si O Si O O O O O Si O O O Si O O Si O Si O O Si O O O Si O Si O O O O O Si O Si O Hf O Hf O O O O O O O O O Hf Hf Hf Hf O O O O O O O Hf Hf Hf O O O O O Hf Hf O O O O Hf O Hf O O O Hf O Hf Hf O Hf O O Hf O O O O Hf Hf Hf O Hf O O O O O Hf O Hf O O O O Pa O O O O O Pa O O Pa La La O O La O La O Pa O O O O", "tags": "110100111011100001001011010000100110001000000011011111000101111100111011111111111121212121222112112221222221222212122122121212212121112121111222111111111111111111111111", "positions_angstrom": [[6.597, 4.273, 15.419], [5.593, 7.461, 9.648], [6.332, 1.3, 5.375], [7.492, 3.003, 14.719], [5.314, 8.679, 8.583], [4.929, 1.329, 6.229], [1.572, 4.385, 13.856], [8.586, 3.03, 10.409], [1.299, 4.521, 15.497], [9.841, 3.925, 7.102], [7.68, 3.049, 11.736], [8.498, 10.451, 10.232], [1.714, 3.038, 11.64], [1.359, 10.039, 5.622], [8.41, 9.022, 7.569], [3.289, 8.158, 5.802], [5.456, 6.79, 6.598], [9.922, 3.895, 11.034], [3.045, 9.826, 7.815], [9.927, 9.384, 7.14], [4.359, 6.46, 10.166], [8.284, 3.799, 7.564], [3.284, 2.394, 13.852], [3.228, 8.298, 13.265], [10.483, 0.13, 6.267], [10.134, 10.296, 12.73], [7.74, 1.018, 6.15], [6.879, 6.454, 7.293], [4.402, 2.863, 6.309], [0.426, 1.409, 7.137], [9.723, 10.03, 11.157], [3.821, 6.833, 6.581], [3.861, 0.31, 5.539], [3.224, 10.304, 14.823], [7.681, 5.307, 15.979], [8.003, 7.577, 6.964], [0.567, 2.962, 7.528], [3.082, 6.84, 8.06], [2.643, 3.526, 12.928], [7.867, 2.301, 7.136], [8.279, 9.181, 9.161], [9.19, 0.723, 5.396], [6.716, 6.516, 8.912], [3.444, 5.372, 5.955], [4.472, 10.071, 8.588], [1.948, 3.514, 6.954], [5.643, 3.582, 16.558], [4.477, 10.405, 10.178], [2.856, 9.693, 6.185], [9.301, 9.291, 13.615], [8.797, 1.517, 9.794], [3.243, 5.7, 9.229], [5.865, 8.239, 11.057], [-0.296, 2.209, 16.799], [8.104, 3.951, 9.156], [0.556, 2.949, 9.147], [3.469, 4.04, 6.904], [2.322, 3.901, 16.574], [7.447, 10.14, 6.931], [0.153, 5.08, 18.507], [0.696, 9.764, 16.262], [1.278, 10.185, 12.786], [0.975, 3.807, 10.442], [9.175, 5.231, 13.615], [3.98, 4.497, 8.409], [5.157, 0.792, 7.763], [1.882, 5.134, 9.956], [7.03, 0.102, 10.886], [2.241, 9.416, 13.856], [7.414, 4.981, 6.868], [5.633, 9.883, 11.254], [5.282, 10.384, 12.707], [6.904, 6.737, 20.166], [0.224, 7.816, 18.894], [6.963, 1.441, 20.202], [8.663, 5.532, 20.012], [-0.2, 10.295, 19.243], [5.335, 0.291, 17.273], [6.813, 8.277, 18.771], [9.731, 9.297, 16.694], [1.78, 9.072, 17.257], [0.597, 2.34, 18.25], [1.759, 9.624, 24.361], [6.689, 5.44, 18.511], [1.756, 2.94, 22.836], [1.849, 4.041, 18.82], [5.256, 8.189, 22.841], [8.872, 8.827, 18.567], [3.507, 6.786, 22.355], [5.198, 5.392, 20.461], [8.758, 9.62, 24.366], [7.006, 9.308, 22.549], [1.756, 1.564, 24.308], [8.708, 8.007, 20.604], [6.633, 2.576, 18.629], [3.509, 0.275, 23.933], [1.644, 9.303, 19.356], [8.612, 5.13, 17.895], [1.757, 6.814, 24.311], [0.007, 9.308, 22.546], [0.01, 6.787, 22.354], [7.779, 0.268, 18.674], [0.007, 4.058, 22.543], [5.257, 2.941, 22.836], [7.008, 0.274, 23.934], [1.755, 4.373, 24.362], [7.005, 6.788, 22.355], [3.495, 5.394, 18.424], [3.506, 1.537, 22.352], [7.007, 5.524, 23.934], [0.009, 1.536, 22.35], [8.757, 2.94, 22.835], [1.814, 5.394, 20.395], [5.258, 4.369, 24.365], [5.327, 0.187, 20.171], [3.507, 5.524, 23.937], [7.008, 1.536, 22.351], [5.016, 9.261, 18.688], [0.008, 5.524, 23.934], [8.758, 6.811, 24.309], [0.138, 1.504, 20.203], [3.507, 4.058, 22.548], [1.824, 7.924, 20.817], [8.757, 8.19, 22.84], [3.25, 10.518, 18.728], [3.51, 9.31, 22.544], [8.757, 1.56, 24.304], [0.078, 3.383, 15.592], [1.758, 8.19, 22.839], [3.558, 1.356, 20.221], [0.008, 0.275, 23.932], [4.56, 8.33, 16.668], [3.528, 6.554, 20.315], [8.809, 2.286, 20.659], [5.256, 9.618, 24.37], [5.155, 7.96, 20.672], [8.758, 4.371, 24.363], [5.254, 2.731, 20.686], [5.253, 4.064, 18.882], [3.357, 7.943, 18.828], [-0.0, 6.418, 20.236], [5.258, 1.558, 24.303], [7.008, 4.058, 22.546], [5.254, 6.809, 24.311], [1.793, 0.311, 20.715], [5.384, 9.521, 14.914], [3.589, 2.734, 18.652], [5.611, 1.22, 14.999], [9.79, 1.411, 13.02], [8.886, 3.108, 17.441], [0.949, 6.036, 15.885], [7.191, 1.349, 16.776], [8.736, 7.082, 17.461], [0.968, 0.895, 16.261], [2.831, 7.064, 16.736], [5.57, 2.469, 13.049], [4.631, 6.439, 13.06], [9.117, 1.25, 15.997], [5.79, 4.684, 14.084], [3.431, 1.707, 16.339], [1.751, 2.808, 20.559], [8.608, 7.656, 15.118], [3.636, 6.205, 15.204], [9.353, 3.376, 13.509], [7.223, 9.717, 15.807], [6.262, 7.802, 14.118], [3.858, 4.314, 12.23], [1.138, 8.85, 14.943]]}, "run_times": ["melt and quench of 2 cells with the learned potential PET-MAD, 64 runs (168 atoms): 1,933 to 6,230 s each on 4 vCPUs (AMD EPYC, Intel Xeon).", "r²SCAN relaxation, 128 runs (168 atoms): 371 to 2,107 s each on 16 vCPUs (AMD EPYC, Intel Xeon).", "HSE06 single point, 4 runs (168 atoms): 621 to 896 s each on 16 vCPUs (AMD EPYC, Intel Xeon)."]}